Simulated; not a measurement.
{"formula": "V3Mn2Al3", "space_group": "Immm", "property": "magnetocrystalline anisotropy and orbital moments", "method": {"name": "r²SCAN with spin–orbit coupling, in the projected form, by second variation, summed by tetrahedra", "program": "dft", "known_error": "On 20 ferromagnetic metals in our tests, given their measured structures and orders, it had the measured easy direction for 16 and the anisotropy constant within a factor of two for 10, but another order can reverse its sign. r²SCAN has no unique form for spins that can tilt. On 60 random magnets with small cells, in the DFT code but with smearing, older PAW data and coarser k-meshes, the spin–orbit part in its multicollinear form, which we trust less, differed from the projected form's by a median of 21%, and had the other sign for 6. In the projected form, second variation came within 10% of self-consistent runs for 56 of the 58 of those that had both."}, "notes": ["The anisotropy field is 2K/M, the magnetic hardness is √(K/μ₀M²), and the bound on the energy product is for a coercivity as large as that field.", "The anisotropy is for 0 K, and includes the dipolar energy. We haven't tested the orbital moments against measurements.", "The remaining notes are on the crystal's structure and ground state.", "r²SCAN can give a metal moments that are too large, or that the real one lacks, and can choose the wrong order.", "r²SCAN's large moments on V made several metals' volumes over 5% too large in our tests."], "values": {"anisotropy_constant_MJ_per_m3": 0.2, "anisotropy_energy_meV_per_magnetic_atom": 0.028, "easy_axis": "b", "hard_axis": "c", "direction_is_clear_of_the_k_point_error": true, "anisotropy_field_T": 1.2, "magnetic_hardness_parameter": 1.19, "bound_on_the_energy_product_kJ_per_m3": 35, "spin_magnetisation_T": 0.42, "orbital_moments_μB": {"spins along b": {"V1": -0.016, "V2": -0.02, "Mn": 0.01}, "spins along a": {"V1": -0.011, "V2": -0.017, "Mn": 0.012}}}, "structure": {"cell": {"a": 4.164, "b": 4.242, "c": 12.692}, "sites": [["V", "2a", 0, 0, 0], ["V", "4j", 0.5, 0, 0.1321], ["Mn", "4i", 0, 0, 0.2477], ["Al", "2c", 0.5, 0.5, 0], ["Al", "4j", 0.5, 0, 0.3673]], "relaxed_in": "r²SCAN", "starting_structure": "a calculated one from the Alexandria database"}, "ground_state": {"method": "r²SCAN", "program": "dft", "energy_above_hull_meV_per_atom": null, "magnetic_order": "ferrimagnetic"}, "notes_on_the_results": {"notes": ["In the calculated order, spins are opposed in all of the Mn–V2 pairs at 2.55 Å and in all at 2.61 Å. An element's sites are numbered as they come in the structure. The real crystal's pattern can be another.", "Spin–orbit coupling is added to the collinear state by second variation. In r²SCAN the spin moments within atomic spheres are V1 1.67, V2 −1.67, Mn 3.02 μB. The magnetic atoms are taken to be those of V1, V2 and Mn.", "The easiest direction is b. Spins along a cost 0.0276 meV per magnetic atom more, and along c, the hardest, 0.0345. The barrier between the first two is K = 0.197 MJ/m³, to within about 0.002 from the k-points and how they are summed.", "In meV per magnetic atom, the energy along a less that along b is made of +0.0145 from spin–orbit coupling in second variation with smearing, −0.0002 from removing the smearing and +0.0133 from the dipolar fields between the atoms (without a sample's shape). Half the change in each element's spin–orbit energy is V +0.0084, Mn +0.0044, Al +0.0017. That splits what two elements cause together equally between them, and would add up to the first part if second order were exact.", "Orbital moments are means over a site's atoms, projected on orthogonalised (Löwdin) atomic orbitals, in second variation, and positive where parallel to the atom's spin.", "The dipolar part is summed over the spin density of the run without spin–orbit coupling. It leaves out each atom's field on itself, taking an atom to be all the points that lie nearest to it. With touching spheres as the atoms, it would be +0.0140 meV per magnetic atom, in place of +0.0133.", "In its projected form, r²SCAN sees the spin density only along the direction that is being tested, so a tilt of the spins away from that direction has no exchange field.", "The finest k-mesh has 3,240 points. The directions' energies are summed on it by tetrahedra, which have no smearing but converge more slowly with the k-mesh. The density, the spin and orbital moments and the elements' shares have a Gaussian smearing of 0.1 eV. The PAW data and the cutoff, of 528 eV, are the defaults of the DFT code.", "The remaining notes are on the crystal's structure and ground state.", "The energy above the hull isn't given."]}, "run_times": {"this_property": ["r²SCAN single point (8 atoms, 405 k-points, spin-polarised): 37 s on 4 vCPUs (Intel Xeon).", "NumPy and SciPy, dipolar sum over the spin density: 6 s on 4 vCPUs (Intel Xeon).", "r²SCAN single point with force-theorem magnetic anisotropy, continued from the converged state (8 atoms, 405 k-points, 3,240-point k-mesh for the non-self-consistent bands, spin-polarised): 5.8 min on 4 vCPUs (Intel Xeon).", "Together these used 26 vCPU-minutes."]}}